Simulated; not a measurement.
{"formula": "TiAl3", "space_group": "I4/mmm", "property": "surface energy and work function", "of": {"face": "(0 0 1)", "terminations": ["Al, with Ti at 0.14 Å beneath it as cut", "2 Al, with TiAl at 2.12 Å, 2 Al at 4.25 Å and TiAl at 6.37 Å beneath it as cut"]}, "method": {"name": "r²SCAN on a slab", "program": "dft", "known_error": "In our r²SCAN tests, work functions were 0.2 eV too low on average and up to 0.7 (37 faces of 16 crystals), and five elements' mean surface energies within 21% of measurement; compounds' are untested."}, "notes": ["The surface stress is rough: in our test on one face of a metal, it went from 0.8 to 1.9 N/m with the mesh and the thickness.", "The cut breaks 26.9 Al–Al (2.82 Å) and 26.9 Ti–Al (2.92 Å) bonds per nm², for the two new faces together.", "The slab's two sides differ, so its energy and stress are their means, and any pair of numbers is in the order of the terminations.", "The slab is bare and stoichiometric. A learned potential (PET-OMat) chose its cut and starting positions, from which r²SCAN relaxed it, with its middle held. A reconstruction may have been missed, and no other thickness was tried."], "values": {"mean_surface_energy_J_per_m2": 1.76, "work_function_eV": [4.33, 4.23], "mean_tensile_surface_stress_averaged_over_directions_N_per_m": 0.3, "outer_atoms_move_out_from_slab_middle_A": [{"Al": 0.04}, {"Al": -0.12}]}, "structure": {"cell": {"a": 3.853, "c": 33.607}, "sites": [["Ti", "4e", 0, 0, 0.0583], ["Ti", "4e", 0, 0, 0.3136], ["Al", "4c", 0, 0.5, 0], ["Al", "4d", 0, 0.5, 0.25], ["Al", "4e", 0, 0, 0.1873], ["Al", "4e", 0, 0, 0.4377], ["Al", "8g", 0, 0.5, 0.1236]], "relaxed_in": "r²SCAN", "starting_structure": "a calculated one from the Materials Cloud three-dimensional crystals database, as copied in the data set Massive Atomic Diversity", "slab": {"atoms": 16, "thickness_A": 16.8, "surface_cell": {"a": 3.85, "b": 3.85, "gamma": 90.0}}}, "ground_state": {"method": "r²SCAN", "program": "dft", "energy_above_hull_meV_per_atom": 0, "magnetic_order": "none"}, "run_times": {"this_property": ["The learned potential PET-OMat, first guess at the structure, which DFT may not use (16 atoms): 10 s on 4 vCPUs (AMD EPYC).", "The learned potential PET-OMat, screening and relaxations of candidate slabs, 4 runs: from 31 s (at most 112 atoms, 1 face) to 1.9 min (at most 112 atoms, 12 faces) on 16 vCPUs, summing to 4.7 min.", "r²SCAN relaxation in a fixed cell, 6 runs (cell with vacuum): from 21 s (16 atoms, 100 k-points, 4 steps) to 24 min (96 atoms, 15 k-points, 5 steps) on 16 vCPUs, summing to 80 min.", "r²SCAN single point, 10 runs: from 13 s (16 atoms, 900 k-points) to 13 min (96 atoms, 32 k-points, cell with vacuum) on 16 vCPUs (AMD EPYC), summing to 40 min.", "r²SCAN single point (16 atoms, 225 k-points, cell with vacuum): 34 s on 4 vCPUs (AMD EPYC).", "Together these used 33 vCPU-hours.", "These runs were for 6 cuts of its faces together."]}}